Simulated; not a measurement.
{"formula": "Ag5F6", "space_group": "C2/m", "property": "electric field gradients and quadrupole couplings", "method": {"name": "r²SCAN", "program": "dft", "known_error": "In our tests on 74 crystals, 83 quadrupole couplings of various elements lay typically 10% from the measured ones, and within 25% four times in five, though small ones can be far off."}, "notes": ["The gradients are for atoms at rest. Vzz is the tensor's principal value of largest size. A site's number counts its element's sites in the structure's order."], "caution": "Some of these results are doubtful; see the notes after them.", "structure": {"cell": {"a": 6.484, "b": 9.866, "c": 5.71, "beta": 114.61}, "sites": [["Ag", "2a", 0, 0, 0], ["Ag", "4g", 0, 0.3505, 0], ["Ag", "4h", 0, 0.185, 0.5], ["F", "4i", 0.2138, 0, 0.7185], ["F", "8j", 0.255, 0.3366, 0.7699]], "relaxed_in": "r²SCAN", "starting_structure": "a calculated one from the Open Quantum Materials Database"}, "values": {"sites": {"Ag1": {"Vzz_1e21_V_per_m2": -5.43, "asymmetry": 0.16, "Vzz_axis": "towards a neighbouring F"}, "Ag2": {"Vzz_1e21_V_per_m2": 2.49, "asymmetry": 0.98}, "Ag3": {"Vzz_1e21_V_per_m2": 2.2, "asymmetry": 0.68, "Vzz_axis": "at 64° to its shortest bond (to F)"}, "F1": {"Vzz_1e21_V_per_m2": -6.38, "asymmetry": 0.6}, "F2": {"Vzz_1e21_V_per_m2": 8.32, "asymmetry": 0.39}}}, "ground_state": {"method": "r²SCAN", "program": "dft", "energy_above_hull_meV_per_atom": 35, "magnetic_order": "none"}, "notes_on_the_results": {"notes": ["By Löwdin's projections, Ag1's d orbitals hold 9.72 electrons, and dxy + dx²−y² − (dxz + dyz)/2 − dz² is −0.24, with z along the axis of Vzz; Ag2's d orbitals hold 9.93 electrons, and dxy + dx²−y² − (dxz + dyz)/2 − dz² is −0.02, with z along the axis of Vzz; Ag3's d orbitals hold 9.80 electrons, and dxy + dx²−y² − (dxz + dyz)/2 − dz² is −0.07, with z along the axis of Vzz. These counts move charge from anions to cations, so they compare only between sites with like neighbours, and to about 0.03 electron. A positive imbalance makes Vzz more positive, but uneven p orbitals, which aren't counted, often outweigh it.", "At F1 and F2, a coarser mesh of k-points may change the gradient by up to a quarter, or by 0.04 × 10²¹ V/m² where it is small.", "Where the asymmetry is near 1, Vzz's sign and axis say little.", "The remaining notes are on the crystal's structure and ground state.", "By the formula's charges, there are holes on its Ag or its anions, which r²SCAN may spread too far. So the real crystal may have moments or a gap, as most other salts with such holes do in our calculations."]}, "run_times": {"this_property": ["r²SCAN single point with electric field gradients, 2 runs (11 atoms): 16 s (576 k-points) and 17 s (1,200 k-points) on 16 vCPUs (AMD EPYC).", "r²SCAN single point (11 atoms, 576 k-points): 18 s on 16 vCPUs (AMD EPYC).", "Together these used 14 vCPU-minutes."]}}